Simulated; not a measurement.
{"formula": "CsCeCuS3", "space_group": "Cmcm", "property": "spin–orbit splittings at the band edges", "method": {"name": "r²SCAN with spin–orbit coupling", "program": "dft", "known_error": "In our tests on 11 semiconductors with no atom heavier than tellurium, r²SCAN's split-off energies were typically 5% under the measured ones (in Carrier and Wei, arXiv:cond-mat/0403409), while its gaps are usually too narrow, and its spin splittings have had only one test against measurement (Sakano et al., arXiv:1205.3005)."}, "notes": ["The bands, and so the gap, were made self-consistent with spin–orbit coupling, with no atom moved.", "The crystal has an inversion, which with time reversal keeps every level twofold, so no band's spins are split.", "Coordinates of k are in the reciprocal axes of the conventional cell.", "The remaining notes are on the crystal's structure and ground state.", "r²SCAN leaves the 4f electron of trivalent Ce at the Fermi level, which can make an insulator a metal. A partly filled 4f shell has several states in r²SCAN, and a calculation can end in one that is up to 0.1 eV per atom above the lowest.", "r²SCAN+rVV10 puts Cu's and Ag's filled d levels too high, so such a compound's gap is typically 0.6 to 1.1 eV too narrow, and can close."], "caution": "The crystal's structure or ground state is in some doubt; see the notes after the results.", "structure": {"cell": {"a": 4.023, "b": 15.088, "c": 10.41}, "sites": [["Cs", "4c", 0, 0.2606, 0.25], ["Ce", "4a", 0, 0, 0], ["Cu", "4c", 0, 0.5351, 0.25], ["S", "4c", 0, 0.9488, 0.25], ["S", "8f", 0, 0.3852, 0.5625]], "relaxed_in": "r²SCAN+rVV10", "starting_structure": "a calculated one from the Materials Project"}, "values": {"r²SCAN_gap_without_the_coupling_eV": 0.85, "r²SCAN_gap_with_the_coupling_eV": 0.76, "valence_top_at": "zone-boundary point k = (0, 1, 0)", "conduction_bottom_at": "zone-boundary point k = (0.5, 0.5, 0)", "valence_spin_splitting_meV": 0, "valence_spin_splitting_coefficient_α_eV_Å": 0, "conduction_spin_splitting_meV": 0, "conduction_spin_splitting_coefficient_α_eV_Å": 0}, "ground_state": {"method": "r²SCAN+rVV10", "program": "dft", "energy_above_hull_meV_per_atom": 0, "magnetic_order": "none"}, "notes_on_the_results": {"notes": ["Without the coupling, neither edge is a threefold level that lies clear of the other bands, so no split-off energy is given.", "The remaining notes are on the crystal's structure and ground state.", "Its Ce comes out tetravalent, with no moment, which is doubtful in a compound without N, O, F or Cl: in our tests Ce was trivalent in all 30 such compounds that had a gap and a measured structure, though most of their formulas ask for that. So the real crystal, if it exists, may have moments on Ce, and then a narrower gap or none, whatever the method's usual error."]}, "run_times": {"this_property": ["r²SCAN single point, 2 runs (12 atoms): 32 s (48 k-points) and 58 s (120 k-points) on 4 vCPUs (AMD EPYC).", "r²SCAN single point with band energies (12 atoms, 80 k-points, bands at 99 k-points): 22 s on 16 vCPUs (AMD EPYC).", "r²SCAN single point with band energies (12 atoms, 80 k-points, bands at 4 k-points): 44 s on 4 vCPUs (AMD EPYC).", "r²SCAN+SOC single point with band energies (12 atoms, 81 k-points, with a search for the band edges over many further k-points): 2.6 min on 16 vCPUs (AMD EPYC).", "Together these used 57 vCPU-minutes."]}}